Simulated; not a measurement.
{"what": "The least recoil energy that knocks NH₃ off a surface, as in sputtering and in the ion step of plasma atomic layer etching", "surface": "β-Si₃N₄(0001) with 6.0 NH₂ and 6.0 NH per nm², then modified (added HCl: 1 in the cell, or 0.7 per nm²)", "kick": "It's given to the group NH₃, led by its N, along the outward normal. All its atoms get the same velocity, whereas a real collision usually hits one. Of a recoil of the N alone, only 82% would be the motion of the group as a whole, so its threshold could be quite different.", "series": "Other records change the material, its ending, the modifier, its coverage, the kicked atoms or the angle.", "method": "Born–Oppenheimer molecular dynamics in plane-wave PAW DFT, with r²SCAN in VASP, a cutoff of 400 eV and no dipole correction. It has Γ alone, Gaussian smearing of 0.08 eV, whose free energy it follows, and the PAW files Cl, H, N and Si.", "search": "The kicked atoms are given one common velocity, and the rest start still, at 0 K. Velocity Verlet moves them on VASP's forces, with no thermostat and a time step that keeps each move under about 0.1 Å. As bonds stretch, the electrons are solved again from spin-polarised starts, and a lower state is taken. A trial near the threshold then goes back to about where that state became the lower. The energy that it still gains is added to the outward motion of the kicked atoms and their ligands. A trial ends once the leading atom has turned back, or has come clear, with whatever it carries, by 2.5 Å more than the covalent radii's sum and at least 4 Å, or by 0.8 Å less once it's over the whole slab and pulled by under 0.2 eV/Å. One that does neither in 1.6 ps or 700 steps, or that nears the slab's next image, counts as not leaving. One that is clear counts as leaving if it has energy to spare. That is its kinetic energy along the normal, less the binding that remains and the numerical drift of the total energy, of which a hot molecule, or one with atoms that weren't kicked, is charged only its rise's share. The binding comes from the slab and the fragment calculated apart, each neutral and as it stands. Kicks are tried until one that takes it off and one that doesn't lie within 6%. That assumes that a stronger kick never does less, which can fail where the atom runs into others or can take them with it. Where that seemed likely, a weaker kick was tried too.", "limits": "This is one site and one direction, and counts only the first flight. What leaves is taken to be neutral, and the electrons stay in their lowest state that was found. Their total spin is free to change, which a real flight may be too quick for, and would then cost more. There are no vibrations, which would spread the threshold, and no spin–orbit coupling, which would lower it for a heavy open-shell atom. It isn't the ion energy at which sputtering begins, since an ion passes on only part of its energy, and that has to be turned outwards.", "check_against_measurements": "Three thresholds in r²SCAN were checked against electron-beam damage. A threshold's largest part is the energy to free an atom, which was checked by 24 elements' cohesive energies, without zero-point or spin–orbit terms. In r²SCAN those are a mean of 0.36 eV (6%) off, and the differences between elements 0.51 eV (25%), of which 94% have the right sign. The three thresholds meet the marks that were set beforehand, and those differences miss theirs, of 20%. Neither check has a surface of this sort, so it's unchecked.", "slab": "ClH₄₆N₆₉Si₄₅, over 150 Å². The slab was cut from the bulk crystal, with five atomic planes. Its lowest layers are held at the bulk's places, and their cut bonds are capped with H. Its top was annealed with the learned potential PET-MAD-S 1.6, and r²SCAN+rVV10 then chose among several forms. Of the surface before its modification: The crystal's own narrow channels run straight through the slab, to its held back. The modified layer is the lowest, in r²SCAN+rVV10 in our DFT code, of those that learned potentials proposed after 4,000 trial structures. A plasma leaves a layer that is less ordered, and often thicker. Its lattice is r²SCAN+rVV10's, from our DFT code. Its free atoms were relaxed in r²SCAN in VASP, to a largest force of 0.04 eV/Å.", "threshold_in_r²SCAN": {"eV": 3.34, "between_eV": [3.224, 3.401], "found": "where the spare energy vanishes, by interpolation", "the_N_leaves_just_above_it_as": "NH₃", "ratio_to_the_frozen_removal_energy": 1.06}, "the_kicked_atoms": {"about": "In r²SCAN, before the kick. Bonds are judged by distance, up to 1.25 times the covalent radii's sum, but none is counted between a compound's cations, and only one for an H on a non-metal. Bader's charges scatter by about 0.1 e between like atoms.", "kicked_mass_Da": 17.0, "depth_of_the_N_under_the_highest_atom_Å": 1.18, "bonds_to_the_rest_Å": {"N–Si": [1.84]}, "bonds_within_the_group_Å": {"N–H": [1.02, 1.03, 1.07]}, "Bader_charges_e": {"the_kicked_N": -1.55, "the_whole_group": -0.03, "mean_of_the_atoms_that_hold_it": {"Si": 3.07}}, "the_slab's_gap_on_these_k_points_eV": 4.24}, "frozen_removal_energy": {"about": "The energy to take the kicked atoms far away with every atom frozen, theirs and the slab's, as single points on the r²SCAN structure. The slab and the free atoms are each neutral, and each the lowest that a few starting spins led to. The other methods start from r²SCAN's electronic states, and only rVV10 has long-range dispersion. Nothing relaxes, so it's more than a desorption energy.", "eV": {"r²SCAN": 3.13, "r²SCAN+rVV10": 3.3, "PBEsol": 3.08, "RPBE": 2.32, "HSE06": 3.1}, "the_methods": "agree that it costs energy", "spread_eV": 0.98, "spread_%_of_r²SCAN's": 31.4, "moments_in_r²SCAN_μB": {"free NH₃": 0, "the slab that is left": 0.0}}, "trials_in_r²SCAN": [{"kick_eV": 3.224, "outcome": "NH₃ comes clear, but would fall back", "after_fs": 221, "steps_calculated": 148, "highest_rise_of_the_group's_centre_Å": 4.01, "binding_that_remains_eV": 0.09, "spare_eV": -0.09, "drift_of_the_total_energy_%_of_the_kick": 7.3}, {"kick_eV": 3.401, "outcome": "NH₃ leaves", "after_fs": 128, "steps_calculated": 86, "highest_rise_of_the_group's_centre_Å": 3.4, "binding_that_remains_eV": 0.13, "spare_eV": 0.05, "drift_of_the_total_energy_%_of_the_kick": 5.1}, {"kick_eV": 3.588, "outcome": "NH₃ leaves", "after_fs": 102, "steps_calculated": 69, "highest_rise_of_the_group's_centre_Å": 3.24, "binding_that_remains_eV": 0.17, "spare_eV": 0.18, "drift_of_the_total_energy_%_of_the_kick": 4.6}, {"kick_eV": 3.823, "outcome": "NH₃ leaves", "after_fs": 72, "steps_calculated": 50, "highest_rise_of_the_group's_centre_Å": 2.78, "binding_that_remains_eV": 0.24, "spare_eV": 0.36, "drift_of_the_total_energy_%_of_the_kick": 3.6}, {"kick_eV": 4.686, "outcome": "NH₃ leaves", "after_fs": 61, "steps_calculated": 46, "highest_rise_of_the_group's_centre_Å": 3.04, "kinetic_energy_along_the_normal_eV": 1.49, "binding_that_remains_eV": 0.2, "spare_eV": 1.19, "drift_of_the_total_energy_%_of_the_kick": 3.0}], "the_slowest_flight_that_left": {"about": "In r²SCAN, after the kick of 3.401 eV. The rise, the kinetic energy and the pull are along the normal, for the centre of mass of the kicked atoms with any ligands that hung on them, less any that have broken away. Their moment is that within the PAW spheres, which hold only part of it.", "columns": ["fs", "rise_Å", "kinetic_energy_eV", "the_cell's_potential_energy_eV", "pull_back_eV_per_Å", "moment_μB"], "rows": [[9.73, 0.56, 2.36, 0.98, 2.51, 0.0], [19.89, 1.02, 1.36, 1.76, 1.75, 0.0], [34.89, 1.52, 2.34, 0.94, 0.0], [55.89, 2.03, 0.41, 2.47, 0.22, 0.0], [79.89, 2.52, 0.35, 2.5, 0.1, 0.0], [105.39, 3.01, 0.29, 2.73, 0.12, 0.0]], "hardest_pull_eV_per_Å": 2.51, "at_a_rise_of_Å": 0.56, "as_NH₃_comes_clear": {"angle_from_the_normal_deg": 44, "kinetic_energy_of_its_sideways_motion_eV": 0.23, "kinetic_energy_of_its_rotation_and_vibration_eV": 0.04, "kinetic_energy_of_the_slab_eV": 0.33, "largest_move_of_an_atom_of_the_slab_Å": 0.46}}, "tests_of_the_method": {"The frozen removal energy in r²SCAN on a shifted 2×2 mesh": {"eV": 3.13, "difference_eV": 0.0, "difference_%": 0.0}}, "structure": {"about": "In Å, with atoms counted from 0.", "cell": [[13.158, 0.0, 0.0], [-6.579, 11.395, 0.0], [0.0, 0.0, 23.6]], "symbols": ["Si", "Si", "Si", "Si", "Si", "Si", "Si", "Si", "Si", "N", "N", "N", "N", "N", "N", "N", "N", "N", "N", "N", "N", "Si", "Si", "Si", "Si", "Si", "Si", "Si", "Si", "Si", "N", "N", "N", "N", "N", "N", "N", "N", "N", "N", "N", "N", "H", "H", "H", "H", "H", "H", "H", "H", "H", "H", "H", "H", "H", "H", "H", "H", "H", "H", "Si", "Si", "Si", "Si", "Si", "Si", "Si", "Si", "Si", "N", "N", "N", "N", "N", "N", "N", "N", "N", "N", "N", "N", "Si", "Si", "Si", "Si", "Si", "Si", "Si", "Si", "Si", "N", "N", "N", "N", "N", "N", "N", "N", "N", "N", "N", "N", "Si", "Si", "Si", "Si", "Si", "Si", "Si", "Si", "Si", "N", "N", "N", "N", "N", "N", "N", "N", "N", "N", "N", "N", "H", "H", "H", "H", "H", "H", "H", "H", "N", "N", "N", "H", "H", "H", "H", "N", "N", "N", "H", "H", "H", "H", "H", "N", "N", "N", "H", "H", "H", "Cl", "H", "H", "H", "H", "H", "H", "H", "H"], "positions": [[1.52, 2.207, 3.197], [1.52, 9.804, 3.197], [8.099, 6.006, 3.197], [3.908, 4.011, 3.197], [10.487, 0.212, 3.197], [-2.672, 7.809, 3.197], [1.152, 5.177, 3.197], [7.731, 1.378, 3.197], [7.731, 8.975, 3.197], [2.193, 3.798, 3.197], [8.772, 0.0, 3.197], [-4.386, 7.597, 3.197], [-0.203, 9.989, 3.197], [6.376, 6.19, 3.197], [-0.203, 2.392, 3.197], [4.609, 2.426, 3.197], [4.609, 10.023, 3.197], [-1.97, 6.225, 3.197], [-4.406, 10.375, 3.197], [2.173, 6.577, 3.197], [8.752, 2.779, 3.197], [5.059, 1.591, 4.649], [5.059, 9.188, 4.649], [-1.52, 5.39, 4.649], [-3.908, 11.183, 4.649], [2.672, 7.384, 4.649], [9.251, 3.586, 4.649], [-1.152, 10.017, 4.649], [5.427, 6.218, 4.649], [-1.152, 2.42, 4.649], [4.386, 0.0, 4.649], [4.386, 7.597, 4.649], [-2.193, 3.798, 4.649], [0.203, 5.205, 4.649], [6.782, 1.406, 4.649], [6.782, 9.003, 4.649], [1.97, 1.372, 4.649], [1.97, 8.969, 4.649], [8.549, 5.171, 4.649], [4.406, 4.818, 4.649], [10.985, 1.02, 4.649], [-2.173, 8.617, 4.649], [4.546, 1.866, 2.36], [4.546, 9.463, 2.36], [-2.033, 5.664, 2.36], [-3.89, 10.602, 2.359], [2.69, 6.803, 2.359], [9.268, 3.005, 2.359], [-0.657, 10.323, 2.36], [5.922, 6.525, 2.36], [-0.657, 2.727, 2.36], [1.971, 1.461, 2.0], [1.971, 9.058, 2.0], [8.55, 5.26, 2.0], [4.328, 4.775, 2.0], [10.907, 0.976, 2.0], [-2.251, 8.573, 2.0], [0.28, 5.159, 2.0], [6.859, 1.361, 2.0], [6.859, 8.958, 2.0], [1.504, 2.212, 6.102], [1.504, 9.812, 6.085], [8.085, 6.008, 6.105], [3.912, 4.001, 6.109], [10.499, 0.2, 6.108], [-2.666, 7.792, 6.102], [1.156, 5.188, 6.105], [7.741, 1.398, 6.104], [7.737, 8.988, 6.111], [2.19, 3.802, 6.118], [8.773, 0.002, 6.135], [-4.385, 7.597, 6.12], [-0.219, 9.985, 6.095], [6.358, 6.183, 6.1], [-0.224, 2.388, 6.099], [4.626, 2.417, 6.092], [4.617, 10.007, 6.104], [-1.956, 6.209, 6.099], [-4.403, 10.394, 6.093], [2.173, 6.596, 6.098], [8.761, 2.799, 6.102], [5.079, 1.583, 7.547], [5.089, 9.174, 7.563], [-1.499, 5.392, 7.569], [-3.916, 11.213, 7.548], [2.68, 7.396, 7.55], [9.248, 3.615, 7.565], [-1.184, 10.002, 7.545], [5.412, 6.192, 7.562], [-1.163, 2.406, 7.567], [4.386, 0.001, 7.627], [4.388, 7.59, 7.632], [-2.189, 3.802, 7.659], [0.225, 5.233, 7.569], [6.805, 1.418, 7.565], [6.804, 9.016, 7.571], [1.956, 1.392, 7.555], [1.951, 8.976, 7.548], [8.528, 5.184, 7.566], [4.399, 4.793, 7.572], [10.983, 0.998, 7.572], [-2.163, 8.591, 7.558], [1.548, 2.219, 9.03], [1.514, 9.875, 8.93], [8.104, 6.021, 9.034], [3.92, 3.994, 9.06], [10.496, 0.214, 9.043], [-2.695, 7.828, 9.029], [1.158, 5.165, 9.033], [7.72, 1.391, 9.037], [7.74, 8.991, 9.058], [2.204, 3.813, 9.163], [8.775, 0.01, 9.211], [-4.394, 7.602, 9.157], [-0.173, 10.038, 8.934], [6.412, 6.217, 8.944], [-0.152, 2.415, 8.945], [4.577, 2.427, 8.93], [4.528, 10.023, 8.937], [-2.008, 6.261, 8.952], [-4.402, 10.352, 8.926], [2.171, 6.559, 8.961], [8.757, 2.738, 8.951], [4.171, 1.797, 9.625], [4.562, 9.454, 9.784], [-3.674, 10.354, 9.641], [2.894, 6.61, 9.685], [9.507, 2.707, 9.645], [-0.502, 10.751, 9.593], [5.932, 6.613, 9.751], [-0.491, 3.087, 9.637], [2.114, 1.415, 10.44], [1.761, 8.878, 10.451], [8.657, 5.206, 10.449], [1.276, 9.333, 11.226], [8.621, 5.76, 11.299], [1.335, 7.956, 10.27], [8.348, 4.256, 10.612], [4.466, 4.598, 10.56], [10.944, 1.085, 10.456], [-2.281, 8.727, 10.435], [4.048, 5.395, 11.034], [10.539, 0.756, 11.326], [5.473, 4.692, 10.642], [11.92, 1.333, 10.571], [-1.332, 8.993, 10.641], [0.177, 5.109, 10.446], [6.729, 1.296, 10.449], [6.955, 9.171, 10.563], [0.65, 4.864, 11.308], [6.399, 8.441, 11.0], [6.456, 10.046, 10.688], [4.228, 7.731, 11.633], [2.739, 8.625, 10.81], [-2.433, 5.63, 9.637], [7.244, 1.132, 11.309], [2.243, 1.992, 11.263], [-2.847, 8.58, 11.261], [6.026, 2.015, 10.582], [1.81, 0.478, 10.667], [-0.544, 5.806, 10.584]], "held_atoms": [0, 1, 2, 3, 4, 5, 6, 7, 8, 9, 10, 11, 12, 13, 14, 15, 16, 17, 18, 19, 20, 21, 22, 23, 24, 25, 26, 27, 28, 29, 30, 31, 32, 33, 34, 35, 36, 37, 38, 39, 40, 41, 42, 43, 44, 45, 46, 47, 48, 49, 50, 51, 52, 53, 54, 55, 56, 57, 58, 59], "kicked_atoms": [132, 134, 136, 153], "direction_of_the_kick": [0, 0, 1], "moves_of_over_0.2_Å_by_the_end_of_the_trial_at_3.401_eV": {"Si 103": [0.05, 0.24, -0.38], "H 126": [-0.23, 0.27, 0.07], "N 132": [-1.21, 1.47, 3.41], "H 134": [0.07, 0.99, 3.26], "H 136": [-1.62, 2.46, 4.17], "H 145": [0.02, -0.28, 0.17], "H 153": [-2.21, 0.79, 2.64], "H 155": [0.09, -0.23, 0.02], "H 158": [0.07, -0.1, 0.22]}}, "run_times": ["r²SCAN relaxation in VASP (161 atoms): 464 s on 32 vCPUs (Intel Xeon).", "single point in VASP (r²SCAN), 9 runs (157 to 161 atoms): 85 to 272 s each on 32 vCPUs (AMD EPYC, Intel Xeon).", "single points of a free atom or molecule in VASP, in several spin states (r²SCAN), 6 runs (4 atoms): 28 to 54 s each on 16 vCPUs (AMD EPYC, Intel Xeon).", "a leg of a r²SCAN trajectory in VASP, 6 runs (161 atoms): 1,488 to 4,538 s each on 32 vCPUs (AMD EPYC, Intel Xeon).", "single points in VASP (r²SCAN, r²SCAN+rVV10, PBEsol, RPBE), 2 runs (157 to 161 atoms): 122 to 154 s each on 32 vCPUs (AMD EPYC, Intel Xeon).", "single points of a free atom or molecule in VASP, in several spin states (r²SCAN, r²SCAN+rVV10, PBEsol, RPBE) (4 atoms): 45 s on 16 vCPUs (AMD EPYC).", "r²SCAN single point in VASP, with Bader's charges by critic2 (161 atoms): 138 s on 32 vCPUs (AMD EPYC).", "single points in VASP (r²SCAN, HSE06), 2 runs (157 to 161 atoms): 516 to 580 s each on 32 vCPUs (AMD EPYC, Intel Xeon).", "single points of a free atom or molecule in VASP, in several spin states (r²SCAN, HSE06) (4 atoms): 47 s on 16 vCPUs (AMD EPYC)."]}